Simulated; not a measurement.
{"formula": "In2Se3", "space_group": "P-3m1", "property": "barrier to an ion's migration", "of": {"ion": "In", "charge": 3, "mechanism": "interstitial", "path": "the easiest"}, "method": {"name": "a search for hops in the learned potential PET-MAD, which gave no path to be calculated in r²SCAN+rVV10", "program": "UPET 0.3.1 and ASE 3.30", "known_error": "For insulators' own interstitials we have compared only four barriers with measurements, and plain r²SCAN was 0.2 to 0.4 eV too low for F in three fluorites, and 0.06 for Ag in AgBr."}, "notes": ["Within one search, any second potential only recalculates the energies, with no atom moved, and its figures aren't given here.", "The remaining notes are on the crystal's structure and ground state.", "A real form can lie above another if it is made at high pressure or temperature. DFT can also misrank two forms, as r²SCAN puts rutile above anatase, and hcp Co above bcc."], "caution": "The crystal's structure or ground state is in some doubt; see the notes after the results.", "structure": {"cell": {"a": 3.955, "c": 9.548}, "sites": [["In", "2d", "1/3", "2/3", 0.1947], ["Se", "1a", 0, 0, 0], ["Se", "2d", "1/3", "2/3", 0.6661]], "relaxed_in": "r²SCAN+rVV10", "starting_structure": "a calculated one from the Materials Project"}, "values": {"barrier_eV": null}, "ground_state": {"method": "r²SCAN+rVV10", "program": "dft", "energy_above_hull_meV_per_atom": 20, "magnetic_order": "none"}, "notes_on_the_results": {"notes": ["No barrier is given, since the perfect crystal is unstable in the learned potential PET-MAD: relaxed from small random shifts, its atoms end up to 0.4 Å from their sites, and its energy falls by 11 meV per atom, which is too far for the search to follow hops between those sites. That rests on structures that the potential relaxed and DFT didn't.", "The remaining notes are on the crystal's structure and ground state.", "The crystal lies 20 meV per atom above another structure of this formula, one built by analogy with a form of In₂S₃, in space group I4_1/amd.", "In r²SCAN+rVV10, a gap as narrow as this crystal's is often half the real one, or less."]}, "run_times": {"this_property": ["The learned potential PET-MAD, relaxations and nudged elastic bands for an interstitial's hops, unfinished (46 atoms): 22 s on 16 vCPUs (AMD EPYC)."]}}